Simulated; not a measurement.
{"formula": "NiSiF6", "space_group": "P-31c", "property": "refractive index and optical absorption", "method": {"name": "r²SCAN+U by independent particles, moved to HSE06's gap, without excitons, local fields, phonons or spin–orbit coupling", "program": "dft", "known_error": "We have no test on magnets, and in our tests on 54 other crystals with direct gaps over 1.2 eV, it missed the refractive index measured below the gap by 3% on average."}, "notes": ["In a magnet one shift for all transitions is crude, and those within an ion's own shell, which colour many such crystals, are missing.", "The onsets share the error of HSE06's gap. In our tests on 44 magnetic insulators of 3d metals, HSE06 missed the measured gap, mostly an edge of absorption, by 0.7 eV on average, and was usually too wide.", "Coordinates of k are in the reciprocal axes of the conventional cell.", "The remaining notes are on the crystal's structure and ground state.", "In our tests on five chlorides and bromides, the gap in r²SCAN with a U was up to 1.5 eV too narrow. We have tested no fluoride, whose gap may be several eV too narrow.", "r²SCAN+U can choose the wrong magnetic order, or give one to a crystal that really has none."], "caution": "The crystal's structure or ground state is in some doubt; see the notes after the results.", "structure": {"cell": {"a": 4.681, "c": 8.726}, "sites": [["Ni", "2c", "1/3", "2/3", 0.25], ["Si", "2b", 0, 0, 0], ["F", "12i", 0.0107, 0.3009, 0.1121]], "relaxed_in": "r²SCAN+U (U = 2.4 eV on Ni)", "starting_structure": "a calculated one from the Alexandria database"}, "values": {"refractive_index_at_long_wavelengths": 1.46, "electronic_permittivity": 2.14, "refractive_index_at_589_nm": 1.47, "birefringence_at_long_wavelengths": 0.004, "birefringence_at_589_nm": 0.005, "abbe_number": 110, "onset_of_direct_absorption_at_1_per_μm_eV": 6.55, "onset_above_band_gap_eV": 0.01, "onset_of_direct_absorption_at_10_per_μm_eV": 7.89, "direct_absorption_at_589_nm_per_μm": 0, "efficiency_of_an_ideal_solar_cell_0.5_μm_thick_by_direct_absorption_percent": 0.0}, "ground_state": {"method": "r²SCAN+U", "program": "dft", "energy_above_hull_meV_per_atom": 20, "magnetic_order": "antiferromagnetic", "kind_of_order_is_decided_in_this_method": false}, "notes_on_the_results": {"notes": ["Every transition is moved up by 1.15 eV, which makes the least direct gap 6.55 eV, as in HSE06. That is also its band gap, to within 0.02 eV.", "The transition across r²SCAN+U's least direct gap, at a point near k = (0.44, 0.11, 0.22), is forbidden or nearly so: its Kane energy 2|p|²/m is under 0.01 eV. No transition at that point up to 3.0 eV higher has a mean Kane energy of 1 eV.", "Up to 14 eV, the mean ε₂, smoothed by 0.1 eV, has peaks of 0.48 at 8.3 eV, 0.86 at 11.1 eV and 0.95 at 11.8 eV.", "The remaining notes are on the crystal's structure and ground state.", "The crystal lies 20 meV per atom above another structure of this formula, one built by analogy with a form of NiSnF₆, in space group R-3.", "The magnetic order is undecided, since the lowest states are too close to rank with confidence.", "The gap depends on the order: in r²SCAN+U and on the same k-points, another state, with a net moment of 2.0 μB per formula unit, has a gap that is 0.17 eV narrower."]}, "run_times": {"this_property": ["HSE06 single point with band energies (16 atoms, 48 k-points, bands at 6 k-points, spin-polarised): 55 s on 16 vCPUs (AMD EPYC).", "r²SCAN+U single point with independent-particle optics (16 atoms, 320 k-points, 115 bands, k·p interpolation between the k-points, spin-polarised): 56 s on 16 vCPUs (AMD EPYC).", "r²SCAN+U single point with independent-particle optics (16 atoms, 320 k-points, 1 k-point for the optics, 38 empty bands, spin-polarised): 28 s on 16 vCPUs (AMD EPYC).", "Together these used 37 vCPU-minutes."]}}